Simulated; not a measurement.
{"formula": "IrSe2", "space_group": "P-1", "property": "one free layer's structure and bands, and the energy to peel it off the crystal", "method": {"name": "r²SCAN+rVV10, with HSE06 for the gap that is marked so", "program": "dft", "known_error": "In our tests its exfoliation energies lay within the wide scatter of measurements for three crystals and 35% under the one measurement for a fourth, the gaps of 11 monolayers were on average a fifth narrower than tunnelling spectra give on a substrate (which itself narrows them), and the ionisation energies of three dichalcogenides were within 0.15 eV of the usual values on a substrate, so that with the narrow gaps their affinities came out 0.4 to 0.6 eV too large, while wide-gap BN's ionisation energy was 1.5 eV too small. Those tests were all without HSE06."}, "notes": ["Here k is in the reciprocal vectors of the layer's cell.", "The layer's other figures leave out spin–orbit coupling.", "The shortest contact between the crystal's layers is Se–Se.", "The layer was relaxed with about 14 Å of vacuum between its images, keeping its symmetry, and wasn't tested for distortions or unstable vibrations. Its cell is converged to about 0.3% by its stress, with any steps made between relaxations in fixed cells.", "The space group and the ground state are the bulk crystal's, as are the sizes of the errors in the later notes, though their warnings about the method hold for the layer too."], "caution": "Some of these results are doubtful; see the notes after them.", "values": {"exfoliation_energy_meV_per_Å2": 22.6, "exfoliation_energy_meV_per_atom": 82, "layer_band_gap_eV": 1.05, "layer_gap_is_direct": false, "layer_least_direct_gap_eV": 1.17, "layer_valence_top_at": "a point near k = (0.19, −0.13)", "layer_conduction_bottom_at": "a point near k = (0.16, 0.27)", "layer_band_gap_hse06_eV": 1.71, "layer_band_gap_with_spin_orbit_eV": 1.03, "layer_ionisation_energy_eV": 5.62, "layer_electron_affinity_eV": 4.58, "layer_magnetic_order": "none", "layer_thickness_between_outermost_nuclei_Å": 2.96, "layer_strain_when_freed_percent": {"least": -0.4, "greatest": -0.1}, "layer_spacing_in_the_crystal_Å": 5.87, "shortest_contact_between_layers_Å": 3.65}, "structure": {"free_layer": {"layer_group_in_its_standard_setting": "p-1", "cell": {"a": 3.7, "b": 5.922, "gamma": 96.4}, "columns": ["element", "x", "y", "height_Å"], "atoms": [["Ir", 0.8063, 0.7807, -0.047], ["Ir", 0.1937, 0.2193, 0.047], ["Se", 0.3192, 0.9132, -1.479], ["Se", 0.7296, 0.4087, -1.274], ["Se", 0.2704, 0.5914, 1.274], ["Se", 0.6808, 0.0868, 1.479]], "relaxed_in": "r²SCAN+rVV10"}, "bulk_crystal": {"cell": {"a": 3.709, "b": 5.935, "c": 6.179, "alpha": 97.45, "beta": 105.66, "gamma": 96.57}, "sites": [["Ir", "2i", 0.1973, 0.2207, 0.0074], ["Se", "2i", 0.2001, 0.8698, 0.7489], ["Se", "2i", 0.375, 0.6273, 0.2167]], "relaxed_in": "r²SCAN+rVV10", "starting_structure": "a calculated one from the Alexandria database"}}, "ground_state": {"method": "r²SCAN+rVV10", "program": "dft", "energy_above_hull_meV_per_atom": 66, "magnetic_order": "none"}, "notes_on_the_results": {"notes": ["Where the edges lie is less sure than the gap, since other valleys may come close.", "In HSE06, by the DFT code, at the same positions and without spin–orbit coupling, the layer's gap is 1.71 eV, direct or nearly so. The crystal's gap in HSE06 is 0.84 eV.", "In the DFT code's r²SCAN+rVV10, the layer's gap is 1.03 eV with spin–orbit coupling and 1.05 eV without.", "The remaining notes are on the crystal's structure and ground state.", "The crystal lies 66 meV per atom above another structure of this formula, a measured one (COD 9009096) in space group Pnma.", "In r²SCAN+rVV10, a gap as narrow as this crystal's is often half the real one, or less."]}, "run_times": {"this_property": ["r²SCAN+rVV10 single point, 8 runs (6 atoms, 378 k-points): 7 to 10 s each on 16 vCPUs (AMD EPYC), summing to 66 s.", "r²SCAN+rVV10 single point, 3 runs (6 atoms): from 7 s (18 k-points) to 9 s (54 k-points, cell with vacuum) on 4 vCPUs (Intel Xeon), summing to 24 s.", "r²SCAN+rVV10 relaxation in a fixed cell, 5 runs (6 atoms, 54 k-points, cell with vacuum, 5 steps): 8 to 10 s each on 16 vCPUs (AMD EPYC), summing to 47 s.", "r²SCAN+rVV10 single point with band energies, 6 runs (6 atoms, 24 k-points): from 6 s (bands at 68 k-points, cell with vacuum) to 13 s (bands at 118 k-points) on 16 vCPUs (AMD EPYC), summing to 58 s.", "HSE06 single point with band energies (6 atoms, 60 k-points, bands at 6 k-points): 38 s on 32 vCPUs (AMD EPYC).", "HSE06 single point with band energies (6 atoms, 128 k-points, bands at 6 k-points): 20 s on 16 vCPUs (AMD EPYC).", "HSE06 single point (6 atoms, 128 k-points): 16 s on 16 vCPUs (AMD EPYC).", "r²SCAN+rVV10+SOC single point with band energies (6 atoms, 18 k-points, bands at 19 k-points): 22 s on 16 vCPUs (AMD EPYC).", "Together these used 83 vCPU-minutes."]}}